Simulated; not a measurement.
{"formula": "Pb(OH)Cl", "space_group": "Pnma", "property": "band gap under pressure", "method": {"name": "r²SCAN, from cells of slightly less and more volume with the shape and atoms relaxed, at 0 K", "program": "dft", "known_error": "In our tests of r²SCAN on nine mostly stiff crystals without moments, the gap's dE/d ln V was on average 1.0 eV from the measured one and its dE/dP 7 meV per GPa, though a soft crystal's error per GPa can be many times that."}, "notes": ["The slopes leave out spin–orbit coupling, which can change them.", "The remaining notes are on the crystal's structure and ground state.", "The gap in r²SCAN is typically 20 to 30% too narrow, by our tests.", "With spin–orbit coupling a gap in r²SCAN is usually too narrow, so it needn't be nearer the real one than the gap without."], "caution": "Some of these results are doubtful; see the notes after them.", "values": {"gap_slope_with_pressure_meV_per_GPa": -14.4, "gap_slope_with_log_volume_eV": 0.48, "least_direct_gap_slope_with_log_volume_eV": -0.15, "hydrostatic_bulk_modulus_GPa": 33.2}, "structure": {"cell": {"a": 7.146, "b": 4.05, "c": 9.735}, "sites": [["Pb", "4c", 0.2056, 0.25, 0.0846], ["O", "4c", 0.3746, 0.25, 0.4594], ["H", "4c", 0.291, 0.25, 0.3814], ["Cl", "4c", 0.4371, 0.25, 0.8219]], "relaxed_in": "r²SCAN", "starting_structure": "a measured one from the Crystallography Open Database"}, "ground_state": {"method": "r²SCAN", "program": "dft", "energy_above_hull_meV_per_atom": 0, "band_gap_eV": 3.85, "band_gap_with_spin_orbit_eV": 3.52, "magnetic_order": "none"}, "notes_on_the_results": {"notes": ["With 2% less and more volume (steps of 0.02 in ln V), and the shape and atoms relaxed, the pressure changes by +0.71 and −0.62 GPa, which is a bulk modulus of 33.2 GPa. Each 1% of volume changes a by 0.33%, b by 0.29% and c by 0.39%.", "The r²SCAN gap changes by −8 meV when squeezed and by +11 meV when stretched, so dE/d ln V is 0.48 eV and dE/dP is −14.4 meV per GPa.", "The least direct gap changes by +4 meV when squeezed and by −2 meV when stretched, so its dE/d ln V is −0.15 eV and its dE/dP is 4.6 meV per GPa.", "A slope of under 1 eV in the volume is within the method's error, so even its sign is unsure."]}, "run_times": {"this_property": ["r²SCAN relaxation in a fixed cell, 6 runs (16 atoms, 144 k-points): from 7 s (1 step) to 19 s (6 steps) on 16 vCPUs (AMD EPYC), summing to 82 s.", "r²SCAN single point with band energies, 3 runs (16 atoms, 36 k-points): from 15 s (bands at 42 k-points) to 17 s (bands at 45 k-points) on 4 vCPUs (AMD EPYC), summing to 48 s.", "Together these used 25 vCPU-minutes."]}}